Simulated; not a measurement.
{"formula": "WB", "space_group": "Cmcm", "property": "phonon-limited electrical resistivity", "method": {"name": "Harmonic phonons and their coupling to the electrons by linear response in PBEsol, with spin–orbit coupling, and then the Boltzmann equation, whose result our own script scales to the converged plasma energy", "program": "dft", "known_error": "In our tests on 16 heavy metals it gave 0.6 to 1.3 times the measured resistivities, and typically 0.85 times."}, "notes": ["The mesh of phonons stands for a supercell 13 Å wide. The electrons' smearing of 0.4 eV, with which the phonons were calculated, can hide a weak charge-density wave. For the sums over the Fermi surface, the phonons and their coupling were interpolated onto a much denser mesh.", "The resistivity that is given without an axis is the inverse of the conductivity's mean over directions, the mean free path is a mean too, and the plasma energy a root mean square.", "In our tests on 19 superconductors, which were without spin–orbit coupling, λ in PBEsol missed the value inferred from experiment by a factor of 1.4 on average.", "It's in PBEsol since the DFT code's linear response in r²SCAN doesn't take spin–orbit coupling.", "The remaining notes are on the crystal's structure and ground state.", "A real form can lie above another if it is made at high pressure or temperature. DFT can also misrank two forms, as r²SCAN puts rutile above anatase, and hcp Co above bcc."], "caution": "Some of these results are doubtful; see the notes after them.", "values": {"resistivity_300K_microohm_cm": 14, "resistivity_by_axis_300K_microohm_cm": {"a": 18, "b": 14, "c": 13}, "resistivity_rise_300K_percent_per_K": 0.4, "resistivity_77K_microohm_cm": 1.9, "resistivity_of_8nm_wire_along_best_of_three_axes_300K_microohm_cm": 20, "current_weighted_mean_free_path_300K_nm": 5.6, "drude_lifetime_300K_fs": 6.6, "electronic_thermal_conductivity_by_wiedemann_franz_300K_W_per_m_K": 51, "plasma_energy_eV": 7.2, "plasma_energy_by_axis_eV": {"a": 6.4, "b": 7.1, "c": 7.9}, "root_mean_square_fermi_speed_1e6_m_per_s": 0.69, "states_of_both_spins_at_fermi_level_per_eV_per_atom": 0.42, "electron_phonon_coupling_lambda": 0.68, "transport_electron_phonon_coupling": 0.72, "phonon_energy_below_which_half_of_the_transport_coupling_lies_meV": 19, "phonon_energy_below_which_half_of_the_resistivity_at_77K_lies_meV": 17}, "measured": ["Measured: resistivity 86 μΩ cm (β).", "Measured: resistivity 25 μΩ cm (β, orthorhombic Bf CrB-type)."], "structure": {"cell": {"a": 3.161, "b": 8.456, "c": 3.096}, "sites": [["W", "4c", 0, 0.1446, 0.25], ["B", "4c", 0, 0.4387, 0.25]], "relaxed_in": "r²SCAN", "starting_structure": "a calculated one from the Materials Project"}, "ground_state": {"method": "r²SCAN", "program": "dft", "energy_above_hull_meV_per_atom": 15, "magnetic_order": "none"}, "notes_on_the_results": {"notes": ["The values aren't for the structure given, but for the one to which it relaxes again in PBEsol without spin–orbit coupling, where its volume is 0.8% smaller.", "The density of states is averaged over much less than 0.1 eV, and a mean over that range differs from it.", "In μΩ cm, the resistivity is 1207 times the transport coupling, λ_tr, over the square of the plasma energy in eV, times 0.88 for how fully 300 K excites the phonons, and times 0.97 for the rest: the current favours the states that scatter least, and the bands change within kT of the Fermi level. The rise with temperature and the value at 77 K are by Ziman's formula, which at 77 K lay 10 to 80% above the full Boltzmann equation in our tests.", "The wire is a square one along c, the best of three directions at right angles, whose walls scatter every electron diffusely. Wires in other directions may differ: in our two tests on cubic metals, they gave up to 7% more in NiAl, and about twice as much in ReO₃.", "The mean free path isn't scaled to the converged plasma energy, and its convergence with the mesh for the Fermi surface wasn't checked. With an eighth of the points on the mesh for the Fermi surface, the resistivity comes out within 1%, and the wire's differs by under 1%. The full mesh's density of states is within 3% of the converged one. The phonons' own mesh wasn't refined. At q = (0, 0, 0.5), q = (0, 1, 0.5) and q = (0.5, 0.5, 0) in the reciprocal axes of the cell that is given, where a distortion would double the primitive cell, the phonons are merely interpolated, so an instability there could be missed.", "The remaining notes are on the crystal's structure and ground state.", "The crystal lies 15 meV per atom above another structure of this formula, a measured one (COD 9008954) in space group I4_1/amd."]}, "run_times": {"this_property": ["PBEsol single point (4 atoms, 200 k-points): 5 s on 4 vCPUs (AMD EPYC).", "PBEsol relaxation (4 atoms, 864 k-points, 5 steps): 12 s on 4 vCPUs (AMD EPYC).", "PBEsol relaxation (4 atoms, 5,400 k-points, 5 steps): 12 s on 16 vCPUs (AMD EPYC).", "PBEsol+SOC DFPT electron–phonon coupling with its ground state, Boltzmann resistivity and Eliashberg equations (4 atoms, 972 k-points, 36-point q-mesh, 18,432-point fine k- and q-mesh): 49 min on 60 vCPUs (Intel Xeon).", "Together these used 49 vCPU-hours."]}}